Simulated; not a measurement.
{"formula": "Mn4Nb2O9", "space_group": "P-3c1", "property": "relaxed structure and ground state", "method": {"name": "PBE+U (U = 3.9 eV on Mn)", "program": "dft", "in_general": "The crystal is relaxed with density functional theory in a plane-wave PAW code, using PBE+U, with spin. That is PBE, a GGA functional, with Dudarev's U of 2.4 eV on V, 2.8 eV on Cr, 3.9 eV on Mn, 3.5 eV on Fe, 3.32 eV on Co, 6.2 eV on Ni, 4.38 eV on Mo and 6.2 eV on W. DFT starts from a learned potential's guess (PET-MAD or PET-OMat) where that lies near the starting structure, and from the starting structure too where the guess goes far. A few collinear magnetic orders are tried wherever a moment survives, and the relaxation keeps the starting symmetry unless such an order, or an order of the orbitals, lowers it. All this is at 0 K, for perfectly ordered crystals, without zero-point energy, spin–orbit coupling or long-range dispersion forces. Each U acts on the metal's d orbitals, made orthogonal to its neighbours' orbitals. The values are those that Wang et al. use (2021, Sci. Rep. 11, 15496), but we refitted V's, Cr's and Fe's to measured enthalpies, since theirs act on other orbitals and are too strong on these. With a U the d electrons can settle in several states, so the DFT code searches for the lowest within the cell. Where its orbitals have less symmetry than the crystal, the atoms are free to follow.", "caveats": ["The reference energies of O₂, F₂, Cl₂ and each metal with a U, and most values of U, were fitted to measured formation enthalpies, which may have included this crystal's."]}, "values": {"volume_Å3_per_atom": 12.15, "density_g_per_cm3": 5.01, "formation_energy_eV_per_atom": -2.547, "band_gap_eV": 2.68, "least_direct_gap_eV": 2.68, "magnetic_order": "antiferromagnetic", "net_spin_moment_μB_per_formula_unit": 0.0, "largest_atomic_spin_moment_μB": 4.22}, "structure": {"cell": {"a": 5.387, "c": 14.5}, "sites": [["Mn", "4d", "1/3", "2/3", 0.0188], ["Mn", "4d", "1/3", "2/3", 0.3012], ["Nb", "4c", 0, 0, 0.1427], ["O", "6f", 0.2765, 0, 0.25], ["O", "12g", 0.0264, 0.3324, 0.9137]], "relaxed_in": "PBE+U (U = 3.9 eV on Mn)", "starting_structure": "a measured one from the Crystallography Open Database", "before_relaxation": {"space_group": "P-3c1", "cell": {"a": 5.329, "c": 14.315}, "sites": [["Mn", "4d", "1/3", "2/3", 0.019], ["Mn", "4d", "1/3", "2/3", 0.3034], ["Nb", "4c", 0, 0, 0.1426], ["O", "6f", 0.276, 0, 0.25], ["O", "12g", 0.028, 0.336, 0.914]]}}, "measured": ["Measured at an unlisted temperature: a = 5.329 Å and c = 14.315 Å (Rohweder and Müller-Buschbaum, Journal of the Less Common Metals, 1988; COD 2002395). The relaxed volume is 3.5% larger. In the measured cell, the relaxed fractional coordinates put every atom within 0.04 Å of its measured place."], "notes_on_the_results": {"notes": ["Relaxed Mn₄Nb₂O₉: space group P-3c1, 30 atoms in the primitive cell, 12.15 Å³ per atom, 5.01 g/cm³", "Neighbours: Mn1 has 6 O (3 at 2.17 and 3 at 2.31 Å) [MnO₆ octahedron, angles 81 to 101°]. Mn2 has 6 O (3 at 2.10 and 3 at 2.38 Å) [MnO₆ octahedron, uneven bonds, angles 78 to 108°]. Nb has 6 O (3 at 1.91 and 3 at 2.15 Å) [NbO₆ octahedron, uneven bonds, angles 74 to 103°]. O1 has 2 Mn at 2.10 Å and 2 Nb at 2.15 Å. O2 has 1 Nb at 1.91 Å and 3 Mn (1 at 2.17, 1 at 2.31 and 1 at 2.38 Å). The shortest Nb–Nb distance is 3.11 Å, Mn–Mn 3.16 Å and Mn–Nb 3.22 Å.", "Formation energy: −2.547 eV per atom, from Mn's fitted energy, bcc Nb (space group Im-3m) and O₂'s fitted energy.", "Magnetism: antiferromagnetic, with no net moment. Spins are opposed in all of the Mn1–Mn1 pairs at 3.16 Å and in all of the Mn2–Mn2 pairs at 3.45 Å. The spins form alternating (100) layers, 1.6 to 3.1 Å apart. The moments within atomic spheres, whose radii are about 0.4 of each atom's shortest bond and so grow with it, are Mn1 ±4.22, Mn2 ±4.14 μB.", "This is the lowest state found from 52 collinear starts. On the structure relaxed from parallel spins, rougher runs with fewer k-points give the states these energies in meV per Mn, by the share of pairs that are opposed: this order (none of Mn1–Mn2 at 3.15 Å, all of Mn1–Mn1 at 3.17 Å and all of Mn2–Mn2 at 6.52 Å), −36; half of Mn1–Mn2 at 3.15 Å, all of Mn1–Mn1 at 3.17 Å and all of Mn2–Mn2 at 6.52 Å, −35; half of Mn1–Mn2 at 3.15 Å, all of Mn1–Mn1 at 3.17 Å and none of Mn2–Mn2 at 6.52 Å, −35; all of Mn1–Mn2 at 3.15 Å, all of Mn1–Mn1 at 3.17 Å and all of Mn2–Mn2 at 6.52 Å, −34; parallel, 0. With each relaxed and with the full k-points, this state lies 37 meV per Mn below parallel spins. The list leaves out further states, from −31 up.", "Occupations of the d shells' natural orbitals, out of 1 for each spin, with U = 3.9 eV on Mn: Mn1, majority 1.00 × 3, 0.99 × 2 and minority 0.08 × 2, 0.03 × 3; Mn2, majority 1.00 × 2, 0.99 × 3 and minority 0.08 × 2, 0.03 × 3.", "Band gap (PBE+U): 2.68 eV, direct, at Γ."]}, "run_times": {"this_calculation": ["The learned potential PET-OMat, first guess at the structure, which DFT may not use (30 atoms): 15 s on 4 vCPUs (Intel Xeon).", "PBE+U single point, 45 runs (30 atoms, 36 k-points, spin-polarised): from 8 s to 33 s (both of those: light settings) on 4 vCPUs, summing to 14 min.", "PBE+U single point, 10 runs (spin-polarised): from 11 s (60 atoms, 18 k-points, light settings) to 19 s (30 atoms, 144 k-points) on 16 vCPUs, summing to 2.4 min.", "PBE+U relaxation, 2 runs (30 atoms, 36 k-points, spin-polarised, 7 steps): 9 to 13 s each on 16 vCPUs (AMD EPYC).", "PBE+U single point with band energies, 2 runs (30 atoms, 144 k-points, spin-polarised): 16 s (bands at 3 k-points) and 31 s (bands at 33 k-points) on 16 vCPUs (AMD EPYC).", "Together these used 1.9 vCPU-hours."]}}